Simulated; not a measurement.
{"formula": "CaCd3F8", "space_group": "Pm-3m", "property": "refractive index and optical absorption", "method": {"name": "r²SCAN by independent particles, moved to HSE06's gap, without excitons, local fields, phonons or spin–orbit coupling", "program": "dft", "known_error": "In our tests on 54 crystals with direct gaps over 1.2 eV, it missed the refractive index measured below the gap by 3% on average, while Abbe numbers were about a quarter too high, and absorption near the edge was often only half the measured."}, "notes": ["The onsets rest on HSE06's gap, which is too narrow in such halides, and leave out excitons, which lower a real edge and so take back part of that error. In our tests on five, that gap lay from 1.5 eV under the measured edge of absorption to 0.3 above it.", "The remaining notes are on the crystal's structure and ground state.", "The gap of a halide in r²SCAN is typically 25 to 35% too narrow, by our tests."], "values": {"refractive_index_at_long_wavelengths": 1.56, "electronic_permittivity": 2.42, "refractive_index_at_589_nm": 1.57, "abbe_number": 73, "onset_of_direct_absorption_at_1_per_μm_eV": 6.64, "onset_above_band_gap_eV": 0.87, "onset_of_direct_absorption_at_10_per_μm_eV": 6.94, "direct_absorption_at_589_nm_per_μm": 0, "efficiency_of_an_ideal_solar_cell_0.5_μm_thick_by_direct_absorption_percent": 0.0}, "structure": {"cell": {"a": 5.402}, "sites": [["Ca", "1a", 0, 0, 0], ["Cd", "3c", 0, 0.5, 0.5], ["F", "8g", 0.2504, 0.2504, 0.2504]], "relaxed_in": "r²SCAN", "starting_structure": "a calculated one from the Alexandria database"}, "ground_state": {"method": "r²SCAN", "program": "dft", "energy_above_hull_meV_per_atom": 2, "magnetic_order": "none"}, "notes_on_the_results": {"notes": ["Every transition is moved up by 1.41 eV, which makes the least direct gap 5.86 eV, as in HSE06. The band gap in HSE06 is 5.77 eV, and without phonons nothing is absorbed between the two.", "The transition across r²SCAN's least direct gap, at Γ, is forbidden or nearly so: its Kane energy 2|p|²/m is under 0.01 eV. The first transition at that point whose mean Kane energy is 1 eV or more lies 0.81 eV higher.", "Direct absorption that is under 1 per μm, but can still matter in a thick piece, begins at the least direct gap of 5.86 eV.", "Up to 13 eV, the mean ε₂, smoothed by 0.1 eV, has peaks of 1.2 at 9.3 eV and 1.3 at 11.1 eV."]}, "run_times": {"this_property": ["HSE06 single point (12 atoms, 32 k-points): 5 s on 16 vCPUs (AMD EPYC).", "r²SCAN single point with independent-particle optics (12 atoms, 5×5×5 k-mesh, 104 bands, k·p interpolation between the k-points): 35 s on 4 vCPUs (Intel Xeon).", "r²SCAN single point with independent-particle optics (12 atoms, 5×5×5 k-mesh, 1 k-point for the optics, 26 empty bands): 11 s on 4 vCPUs (Intel Xeon).", "Together these used 4.4 vCPU-minutes."]}}